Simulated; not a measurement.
{"formula": "Sr6As2PN", "space_group": "P2_1/c", "property": "Bader charges", "method": {"name": "r²SCAN+rVV10, with Bader's analysis of the density", "program": "our DFT code", "known_error": "In our tests on over 100 crystals, our DFT code's and VASP's mean charges of an element differed by 0.01 e in the median, and by about 0.3 e at most, in perchlorates, where our DFT code's match a calculation with all the electrons."}, "notes": ["A Bader charge is not an oxidation state: in a salt it's usually smaller, and in an alloy it also counts how the atoms share the space.", "Our own script averages the atoms' charges, and gives any maximum of the density on a bond between two like atoms of a non-metal or metalloid to those atoms.", "The remaining notes are on the crystal's structure and ground state.", "The gap in r²SCAN+rVV10 is typically 20 to 30% too narrow, by our tests."], "structure": {"cell": {"a": 7.318, "b": 7.755, "c": 12.783, "beta": 124.82}, "sites": [["Sr", "4e", 0.1521, 0.0492, 0.2658], ["Sr", "4e", 0.264, 0.6802, 0.0559], ["Sr", "4e", 0.385, 0.2084, 0.0612], ["As", "4e", 0.2698, 0.0694, 0.7492], ["P", "2a", 0, 0, 0], ["N", "2d", 0.5, 0, 0.5]], "relaxed_in": "r²SCAN+rVV10", "starting_structure": "a calculated one from the Alexandria database"}, "values": {"mean_charges_e": {"Sr": 1.38, "As": -2.07, "P": -2.06, "N": -2.05}, "mean_basin_volumes_Å3": {"Sr": 21.8, "As": 51.0, "P": 41.2, "N": 23.8}}, "ground_state": {"method": "r²SCAN+rVV10", "program": "our DFT code", "energy_above_hull_meV_per_atom": 41, "magnetic_order": "none"}, "run_times": {"this_property": ["Our DFT code, r²SCAN+rVV10 single point with Bader charges (20 atoms, 72 k-points): 20 s on 16 vCPUs (AMD EPYC)."]}}